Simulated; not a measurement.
{"formula": "Li2EuPb", "space_group": "Fm-3m", "property": "relaxed structure and formation energy", "method": {"name": "r²SCAN", "program": "dft", "known_error": "On alloys and other crystals with few anions or none in our tests, it missed measured formation enthalpies by 0.05 eV per atom and volumes by 1.5% on average. Its competing phases and elements may have used any of our builds. Put on one zero, their energies agreed within 0.13 meV per atom in nine of ten, but about one magnetic run in fifty ended in another state."}, "notes": ["A learned potential took the relaxation's first steps, and DFT finished it. No distortion of lower symmetry was looked for, except any that an order of spins or orbitals brings, so the crystal may be unstable against one.", "The values with spin–orbit coupling rest on a further run, with no atom moved and the spins started along c. All the others leave it out.", "The hull is built from a list of measured and predicted phases of these elements, in the same method. Most of those were relaxed by a learned potential and then loosely by DFT, which in a few left the potential's cell as it was.", "Without spin–orbit coupling, which lowers free atoms of Tl, Pb, Bi and Po, the cohesive energy is too high.", "The states at the Fermi level are averaged over about 0.1 eV.", "Our list of phases has no other structure of this formula, so none was compared.", "r²SCAN puts Eu's filled 4f levels too high, which narrows the gap of a compound of divalent Eu or closes it, and its volume can be 5% too small.", "r²SCAN can choose the wrong magnetic order in a metal."], "structure": {"cell": {"a": 7.119}, "sites": [["Li", "8c", 0.25, 0.25, 0.25], ["Eu", "4a", 0, 0, 0], ["Pb", "4b", 0.5, 0.5, 0.5]], "relaxed_in": "r²SCAN", "before_relaxation": {"source": "a calculated one from the Alexandria database", "space_group": "Fm-3m", "cell": {"a": 7.14}, "sites": [["Li", "8c", 0.25, 0.25, 0.25], ["Eu", "4a", 0, 0, 0], ["Pb", "4b", 0.5, 0.5, 0.5]]}}, "values": {"formation_energy_eV_per_atom": -0.505, "energy_above_hull_meV_per_atom": 0, "cohesive_energy_eV_per_atom": 2.54, "band_gap_eV": 0.0, "states_at_fermi_level_per_eV_per_atom": 0.13, "unenhanced_sommerfeld_coefficient_mJ_per_K2_per_mol_of_atoms": 0.3, "density_g_per_cm3": 6.87, "volume_Å3_per_atom": 22.55, "magnetic_order": "antiferromagnetic", "kind_of_order_is_decided_in_this_method": true, "net_moment_μB_per_formula_unit": 0.0, "formation_energy_with_spin_orbit_eV_per_atom": -0.512, "band_gap_with_spin_orbit_eV": 0.0, "states_at_fermi_level_with_spin_orbit_per_eV_per_atom": 0.18, "dimensions_of_bonding": 3, "is_polar": false, "nearest_neighbours_Å": {"Li–Eu": 3.08, "Li–Pb": 3.08}, "neighbours": {"Li": "4 Eu at 3.08 Å and 4 Pb at 3.08 Å", "Eu": "8 Li at 3.08 Å and 6 Pb at 3.56 Å", "Pb": "8 Li at 3.08 Å and 6 Eu at 3.56 Å"}, "shortest_distances_of_other_pairs_Å": {"Li–Li": 3.56}, "lowest_mixture_of_other_formulas": [{"formula": "Li17Pb4", "space_group": "F-43m", "share_of_atoms": 0.583, "formation_energy_eV_per_atom": -0.354, "structure_is_from": "the Materials Project"}, {"formula": "Eu2Pb", "space_group": "Pnma", "share_of_atoms": 0.333, "formation_energy_eV_per_atom": -0.684}, {"formula": "LiEuPb", "space_group": "P-6m2", "share_of_atoms": 0.083, "formation_energy_eV_per_atom": -0.604, "structure_is_by_analogy": true}], "energy_above_that_mixture_meV_per_atom": -21}, "notes_on_the_results": {"notes": ["The formation energy is relative to bcc Li, distorted bcc Eu (antiferromagnetic in r²SCAN) and fcc Pb.", "The relaxed crystal is itself among the listed phases, one built by analogy with a form of Li₂LaPb.", "It has no gap, as the valence and conduction bands overlap, by at least 0.33 eV.", "With spin–orbit coupling it has no gap, as the valence and conduction bands overlap by at least 0.30 eV. Without it there is none, as they overlap by at least 0.33 eV. The two overlaps come from different k-points, so a change in them needn't all be the coupling's."]}, "run_times": {"relaxation_and_ground_state": ["The learned potential PET-OMat, first guess at the structure, which DFT may not use (4 atoms): 13 s on 4 vCPUs (AMD EPYC).", "r²SCAN single point, 6 runs (spin-polarised): from 7 s (4 atoms, 7×7×7 k-mesh, light settings) to 15 s (8 atoms, 256 k-points, light settings) on 4 vCPUs (Intel Xeon), summing to 59 s.", "r²SCAN single point, 2 runs (spin-polarised): 12 s (16 atoms, 128 k-points, light settings) and 19 s (8 atoms, 1,372 k-points) on 16 vCPUs (Intel Xeon).", "r²SCAN relaxation (4 atoms, 432 k-points, spin-polarised, 4 steps): 11 s on 4 vCPUs (Intel Xeon).", "r²SCAN relaxation, 2 runs (4 atoms, spin-polarised, 4 steps): 6 s (13×13×13 k-mesh) and 13 s (14×14×14 k-mesh) on 16 vCPUs.", "r²SCAN single point with band energies, 4 runs (8 atoms, 1,372 k-points, spin-polarised): from 15 s (bands at 27 k-points) to 34 s (bands at 398 k-points) on 16 vCPUs (Intel Xeon), summing to 88 s.", "r²SCAN single point with density of states (8 atoms, 108 k-points, 864-point k-mesh for the density of states, spin-polarised): 9 s on 16 vCPUs (Intel Xeon).", "r²SCAN+SOC single point with density of states (8 atoms, 108 k-points, 864-point k-mesh for the density of states): 52 s on 16 vCPUs (Intel Xeon).", "r²SCAN+SOC single point with band energies (8 atoms, 108 k-points, bands at 11 k-points): 21 s on 16 vCPUs (Intel Xeon).", "Together these used 64 vCPU-minutes."]}}